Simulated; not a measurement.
{"formula": "LiCoAlF6", "space_group": "P4_2nm", "property": "magnetic ordering temperature, exchange couplings and magnons", "method": {"name": "r²SCAN+U (U = 2.3 eV on Co) fit to collinear orders' energies, with a classical Monte Carlo", "program": "The DFT code and UppASD 6.0.2", "known_error": "On oxides and fluorides with a U it was mostly too low, and came within a quarter of the measured ordering temperature for 7 of 9 in our first test but only 1 of 11 in a second, where it gave 0.1 to 2 times the measured one, and it was far too high for a ferromagnetic iodide."}, "notes": ["These values belong to the calculated collinear order, which may well not be the real one, and another order would have others.", "The couplings are from the energies of collinear orders, with the relaxed crystal held. 14 runs were made, in cells of up to 36 atoms. The k-meshes have 24 to 75 points.", "The model leaves out anisotropy, which can hold a collinear order against a small gain.", "The Curie–Weiss temperature is much rougher than an ordering temperature, and can have the wrong sign where couplings compete.", "A coupling's neighbours are the number of such pairs that an atom of its first site has, on average.", "With the same couplings, quantum spins S would have mean-field and Curie–Weiss temperatures (S + 1)/S times as large as these classical ones.", "With a U the couplings and magnons may still be too strong. Classical spins order too low, which can hide that in the temperature.", "The remaining notes are on the crystal's structure and ground state.", "In our tests on five chlorides and bromides, the gap in r²SCAN with a U was up to 1.5 eV too narrow. We have tested no fluoride, whose gap may be several eV too narrow.", "r²SCAN+U can choose the wrong magnetic order, or give one to a crystal that really has none."], "caution": "Some of these results are doubtful; see the notes after them.", "values": {"neel_temperature_K": null, "mean_field_temperature_K": null, "curie_weiss_temperature_K": -0.98, "model_keeps_the_order": false, "magnon_bandwidth_meV": null, "mean_spins_with_what_they_induce_μB": {"Co": 3.0}, "chief_couplings": [{"pair": "Co–Co", "distance_Å": 4.56, "neighbours": 4, "spins": "half opposed", "J_meV": 0.0}, {"pair": "Co–Co", "distance_Å": 5.49, "neighbours": 4, "spins": "half opposed", "J_meV": 0.03}, {"pair": "Co–Co", "distance_Å": 5.49, "neighbours": 4, "spins": "half opposed", "J_meV": 0.02}, {"pair": "Co–Co", "distance_Å": 6.45, "neighbours": 2, "spins": "opposed", "J_meV": -0.22}, {"pair": "Co–Co", "distance_Å": 8.89, "neighbours": 2, "spins": "parallel", "J_meV": 0.0}]}, "structure": {"cell": {"a": 4.562, "c": 8.894}, "sites": [["Li", "2a", 0, 0, 0], ["Co", "2a", 0, 0, 0.3288], ["Al", "2a", 0, 0, 0.6647], ["F", "4c", 0.1905, 0.1905, 0.5146], ["F", "4c", 0.1877, 0.1877, 0.8169], ["F", "4c", 0.2185, 0.2185, 0.1626]], "relaxed_in": "r²SCAN+U (U = 2.3 eV on Co)", "starting_structure": "a guess, made by putting other elements into a known structure and scaling its cell"}, "ground_state": {"method": "r²SCAN+U", "program": "dft", "energy_above_hull_meV_per_atom": 0, "magnetic_order": "antiferromagnetic", "kind_of_order_is_decided_in_this_method": false}, "notes_on_the_results": {"notes": ["They are fitted to E = −Σ J e·e over pairs of unit vectors, so a positive J favours parallel spins. There are 5 couplings, out to 8.9 Å, which take in those of longer bonds. The fit has no separate term for 3 bonds within that reach, the shortest at 6.45 Å, so their couplings are either missing or taken in by others. The fit misses the energies by 0.00 meV per spin, where those energies span 0.53 meV per spin.", "All of one atom's couplings add up to: Co +0.44 meV. In such a sum each counts as positive where it favours this order. In the model, parallel spins lie 0.35 meV per spin above this order, with the structure held.", "Cooled in UppASD, the model ends in a spiral or canted state, under 0.01 meV per spin below this order. That gain is 1.9% of the cooled state's energy. In that state the Co–Co pairs at 5.49 Å that are opposed in this order have a mean cosine of +0.10, and the Co–Co pairs at 5.49 Å that are parallel in this order have a mean cosine of +0.10.", "In a classical Monte Carlo (UppASD) the cooled state orders at 0.22 K, against 1.8 K in mean field. Since that state isn't the collinear order that was calculated, neither of its temperatures is given as a value. In one direction its order has next to no stiffness, since its layers or chains are hardly coupled or since couplings cancel, and a lone layer or chain of such spins never quite orders. So the Monte Carlo's figure is only an estimate: the temperature at which the order spreads across the finite sample that was simulated, or across one of its layers. Whether and where the real crystal orders would depend on its anisotropy and on quantum fluctuations, which are left out.", "The remaining notes are on the crystal's structure and ground state.", "The magnetic order is undecided, since the lowest states are too close to rank with confidence."]}, "run_times": {"this_property": ["r²SCAN+U single point, 5 runs (36 atoms, spin-polarised): from 6 s to 29 s (both of those: 32 k-points) on 16 vCPUs, summing to 64 s.", "r²SCAN+U single point, 9 runs (spin-polarised): from 24 s (18 atoms, 75 k-points) to 64 s (36 atoms, 24 k-points) on 4 vCPUs (Intel Xeon), summing to 7.3 min.", "UppASD, classical Heisenberg Monte Carlo temperature scan with the model's ground state (4 spins and 32 couplings per cell, supercells of some thousands of spins): 30 s on 16 vCPUs (Intel Xeon).", "Together these used 54 vCPU-minutes."]}}